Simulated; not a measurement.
{"formula": "TlCaMnBr5", "space_group": "C2/c", "property": "magnetic ground state among collinear orders", "method": {"name": "r²SCAN+U+rVV10 (U = 1.7 eV on Mn)", "program": "dft", "known_error": "On oxides and halides with a U in our tests, it told rightly whether a magnet has a net moment or is an antiferromagnet in 158 of 184, missed measured ordered moments by 0.3 μB on average, and gave an order to 10 of 11 that really have none. Its competing phases and elements may have used any of our builds. Put on one zero, their energies agreed within 0.13 meV per atom in nine of ten, but about one magnetic run in fifty ended in another state."}, "notes": ["The moments are spins alone, and a site's is that within a sphere whose radius is about 0.4 of its atom's shortest bond.", "The values with spin–orbit coupling rest on a further run, with no atom moved and the spins started along c. All the others leave it out.", "In our tests on five chlorides and bromides, the gap in r²SCAN with a U was up to 1.5 eV too narrow.", "With spin–orbit coupling a gap in r²SCAN+U+rVV10 is usually too narrow, so it needn't be nearer the real one than the gap without."], "caution": "Some of these results are doubtful; see the notes after them.", "values": {"magnetic_order": "antiferromagnetic", "kind_of_order_is_decided_in_this_method": false, "net_moment_μB_per_formula_unit": 0.0, "site_moments_μB": {"Mn": [4.43, -4.43]}, "with_spin_orbit": {"sizes_of_spin_moments_μB": {"Mn": 4.43}}, "without_it_on_the_same_k_points": {"sizes_of_spin_moments_μB": {"Mn": 4.43}}, "list_of_orders": [{"order": "spins opposed in all of the Mn–Mn pairs at 5.69 Å and none at 6.75 Å", "energy_meV_per_magnetic_atom": -0.3}, {"order": "spins opposed in half of the Mn–Mn pairs at 5.69 Å and none at 6.75 Å", "energy_meV_per_magnetic_atom": -0.3}, {"order": "spins opposed in none of the Mn–Mn pairs at 5.69 Å and half at 6.75 Å", "energy_meV_per_magnetic_atom": -0.3}, {"order": "spins opposed in all of the Mn–Mn pairs at 5.69 Å and half at 6.75 Å", "energy_meV_per_magnetic_atom": -0.3}, {"order": "the ground state's order (spins opposed in all of the Mn–Mn pairs at 5.69 Å and all at 6.75 Å)", "energy_meV_per_magnetic_atom": -0.2}, {"order": "parallel spins", "energy_meV_per_magnetic_atom": 0}]}, "structure": {"cell": {"a": 9.25, "b": 12.476, "c": 10.085, "beta": 111.96}, "sites": [["Tl", "4e", 0, 0.3495, 0.25], ["Ca", "4a", 0, 0, 0], ["Mn", "4e", 0, 0.68, 0.25], ["Br", "4e", 0, 0.0936, 0.25], ["Br", "8f", 0.1282, 0.2079, 0.6187], ["Br", "8f", 0.1804, 0.4324, 0.9531]], "relaxed_in": "r²SCAN+U+rVV10 (U = 1.7 eV on Mn)", "starting_structure": "a calculated one from the Alexandria database"}, "ground_state": {"method": "r²SCAN+U+rVV10", "program": "dft", "energy_above_hull_meV_per_atom": 64}, "notes_on_the_results": {"notes": ["By their coarse meshes of k-points, the list's energies can be several meV off.", "The lowest orders that were compared lie within 1 meV per magnetic atom of each other, so in this method the crystal would order only below about 10 K, if at all, unless other pairs of spins couple more strongly.", "The magnetic order is undecided, since the lowest states are too close to rank with confidence. One of them has a net moment of 5.0 μB per formula unit, and the values are for another. Spins are opposed in all of the Mn–Mn pairs at 5.69 Å and in all at 6.75 Å. The spins form alternating (001) layers, 4.7 Å apart.", "This is the lowest state found from nine collinear starts. The list's distances and energies, per Mn, are from rougher runs with fewer k-points, on the structure relaxed from parallel spins. With the full k-points, and relaxed only where that promised a gain, this state lies 0.2 meV per Mn below parallel spins. Relaxing this order promised next to no gain, so its structure is the one to which the parallel start relaxed. The order that is lowest in the list has no final run to set against this one, so the pattern of the opposed spins is in doubt. The gap depends on the order: in r²SCAN+U+rVV10 and on the same k-points, another state, with a net moment of 5.0 μB per formula unit, has a gap that is 0.08 eV narrower. The list leaves out further states, from −0.3 up."]}}